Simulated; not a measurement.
{"formula": "CaLaIn", "space_group": "P6_3/mmc", "property": "plasma frequency and Fermi velocity", "method": {"name": "r²SCAN", "program": "The DFT code and BoltzTraP2 26.3.1", "known_error": "In our tests on 28 metals, its plasma frequencies missed the measured ones by 13% in the median and were mostly too high, most of all in the magnets Fe and FeSn, at 1.7 and 2.6 times the measured."}, "notes": ["BoltzTraP2 interpolated the bands from 560 irreducible k-points. The sums over the Fermi surface are at 300 K, without spin–orbit coupling. The plasma frequency is Drude's, unscreened. All electrons are taken to have one mean free path λ, which isn't calculated. Correlations that make electrons heavier are left out."], "caution": "Some of these results are doubtful; see the notes after them.", "structure": {"cell": {"a": 5.603, "c": 7.108}, "sites": [["Ca", "2a", 0, 0, 0], ["La", "2c", "1/3", "2/3", 0.25], ["In", "2d", "1/3", "2/3", 0.75]], "relaxed_in": "r²SCAN", "starting_structure": "a calculated one from the Open Quantum Materials Database"}, "values": {"plasma_frequency_eV": 1.02, "rms_fermi_velocity_1e5_m_per_s": 2.98, "resistivity_times_mean_free_path_1e-16_ohm_m2": 152, "lowest_plasma_frequency_eV": 0.76, "highest_plasma_frequency_eV": 1.41, "resistivity_times_mean_free_path_along_best_axis_1e-16_ohm_m2": 83.6, "resistivity_times_mean_free_path_along_worst_axis_1e-16_ohm_m2": 256}, "ground_state": {"method": "r²SCAN", "program": "dft", "energy_above_hull_meV_per_atom": 0, "magnetic_order": "none"}, "notes_on_the_results": {"notes": ["The plasma frequency is 0.76 eV in the ab plane and 1.41 along c, with a root mean square of 1.02. On their own k-mesh, these sums have 0.15 states per eV and atom at the Fermi level.", "The resistivity times λ is 256 × 10⁻¹⁶ Ω m² in the ab plane and 83.6 along c, with a harmonic mean of 152.", "In this method it has few carriers, whose number rests on a slight overlap of the bands, so these figures are only rough."]}, "run_times": {"this_property": ["r²SCAN single point with band energies, 2 runs (6 atoms, 294 k-points): 14 s (bands at 48 k-points) and 22 s (bands at 114 k-points) on 4 vCPUs (AMD EPYC).", "r²SCAN single point with band energies, 5 runs (6 atoms, 294 k-points): from 12 s (bands at 560 k-points) to 19 s (bands at 320 k-points) on 16 vCPUs (AMD EPYC), summing to 78 s.", "BoltzTraP2, band interpolation and Boltzmann transport, 4 runs (6 atoms, 4 bands): from 2 s (48 irreducible k-points) to 4 s (560 irreducible k-points) on 4 vCPUs (AMD EPYC), summing to 11 s.", "Together these used 24 vCPU-minutes."]}}